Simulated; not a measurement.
{"formula": "CuMoSbO6", "space_group": "P4_2nm", "property": "orbital make-up of the electronic states", "method": {"name": "r²SCAN+U (U = 2.7 eV on Mo), with Löwdin's projections of the states", "program": "our DFT code", "known_error": "In our tests on eleven compounds of Cr to Ni, VASP's U, which acts on other orbitals than our DFT code's, gave the d states 1 to 9 points more of the valence edge, in one made the lowest empty state another band's, and moved the d states' centre up by up to 0.4 eV and the anion's p down by up to 0.6 in the five where those were compared, while another choice of orbitals often changes a share by 10 to 60% of itself."}, "notes": ["Our DFT code projects the states on free atoms' orbitals, made orthogonal by Löwdin's method, and our own script averages over energy, so counts and shares are approximate.", "A shell's centre is the mean energy of the middle 80% of its filled states, over all its element's atoms, and its marks are the means around their 10% and 90% points. Its count includes its share of the bonds, so a formally empty shell has one too.", "What a shell has below the lowest energy that is counted, as in the 2s bands of N, O and F, is left out, so its count can be short.", "Energies are from the valence-band top, and states are counted down to −12 eV, or −17 for Sb 5s. A shell may have gaps between its marks, so its centre is a mean and needn't be a level. Weight in a distant band can pull a mark far out, and the centre too.", "The U lowers the filled states of the shell that it acts on and raises the empty ones, so these figures depend on its size.", "The shares of the highest filled and the lowest empty state are means over any states that are degenerate with them. Those within 0.3 eV can differ, since a flatter band nearby can outweigh that state.", "The rest of the states lies in shells that aren't named, such as most elements' outer s, or in no orbital, as between the atoms. Most metals' empty p shells aren't projected on, so their neighbours' counts and shares take in part of that weight.", "These states are calculated without spin–orbit coupling, which would split Sb 5p.", "The remaining notes are on the crystal's structure and ground state.", "r²SCAN binds monovalent Cu in oxides too weakly against divalent Cu and the metal, by about 0.1 eV for each Cu atom in our test against measurement. So it makes Cu₂O unstable against CuO and Cu, though the real one is stable.", "The gap in r²SCAN+U may be too narrow, but a U on Mo or W can also open a gap in a crystal that is really a metal.", "r²SCAN+U can choose the wrong magnetic order, or give one to a crystal that really has none."], "caution": "The crystal's structure or ground state is in some doubt; see the notes after the results.", "structure": {"cell": {"a": 4.576, "c": 9.474}, "sites": [["Cu", "2a", 0, 0, 0], ["Mo", "2a", 0, 0, 0.3344], ["Sb", "2a", 0, 0, 0.6651], ["O", "4c", 0.1948, 0.1948, 0.4983], ["O", "4c", 0.1998, 0.1998, 0.1727], ["O", "4c", 0.2066, 0.2066, 0.8227]], "relaxed_in": "r²SCAN+U (U = 2.7 eV on Mo)", "starting_structure": "a calculated one from the Alexandria database"}, "values": {"filled_shells": {"Cu 3d": {"electrons_per_atom": 9.2, "centre_eV": -2.42, "lower_mark_eV": -4.9, "upper_mark_eV": -0.7}, "Mo 4d": {"electrons_per_atom": 3.5, "centre_eV": -4.72, "lower_mark_eV": -7.5, "upper_mark_eV": -1.2}, "Sb 5s": {"electrons_per_atom": 0.7, "centre_eV": -9.38, "lower_mark_eV": -9.9, "upper_mark_eV": -5.1}, "Sb 5p": {"electrons_per_atom": 1.0, "centre_eV": -6.25, "lower_mark_eV": -7.6, "upper_mark_eV": -3.4}, "O 2p": {"electrons_per_atom": 5.0, "centre_eV": -4.06, "lower_mark_eV": -7.1, "upper_mark_eV": -1.7}}, "shares_within_0.3_eV_of_the_valence_band_top_percent": {"Cu 3d": 61, "O 2p": 29, "Mo 4d": 5, "the rest": 4}, "shares_within_0.3_eV_of_the_conduction_band_bottom_percent": {"Cu 3d": 55, "O 2p": 23, "Mo 4d": 13, "Sb 5s": 1, "Sb 5p": 1, "the rest": 6}, "shares_of_the_highest_filled_state_percent": {"Cu 3d": 62, "O 2p": 32, "Mo 4d": 1, "the rest": 4}, "shares_of_the_lowest_empty_state_percent": {"Cu 3d": 67, "O 2p": 16, "Sb 5s": 4, "Mo 4d": 4, "the rest": 9}}, "ground_state": {"method": "r²SCAN+U", "program": "our DFT code", "energy_above_hull_meV_per_atom": 13, "magnetic_order": "ferrimagnetic"}, "notes_on_the_results": {"notes": ["The remaining notes are on the crystal's structure and ground state.", "The electrons with a U may settle in several states, and this is the lowest that a search found in this cell."]}, "run_times": {"this_property": ["Our DFT code, r²SCAN+U single point with density of states (18 atoms, 147 k-points, 864-point k-mesh for the density of states, spin-polarised): 70 s on 16 vCPUs (AMD EPYC)."]}}